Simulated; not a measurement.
{"formula": "Sn4As3", "space_group": "R-3m", "property": "the optical frequencies, with the atoms that move in each", "method": {"name": "lattice dynamics at Γ, starting from the crystal as relaxed in vdW-DF-cx", "program": "VASP 6.6.1", "run_in": "vdW-DF-cx", "as_run": ["VASP calculated the vibrations at Γ from displacements in vdW-DF-cx, for the relaxed crystal."], "in_general": "The harmonic frequencies at the zone centre of the primitive cell are calculated in the ground state's own method and magnetic order, for a metal or an insulator. They leave out the longitudinal shift, anharmonicity and the rest of the zone, so they can't show that a crystal is stable. Against 15 or more crystals' measurements, r²SCAN's and HSE06's highest frequency was typically 2 or 3% off, more if soft. Our DFT code gives the force constants, or VASP the forces on displaced atoms, from which our own scripts take them. The scripts impose the crystal's symmetry and the acoustic sum rule, and find the modes."}, "notes": ["VASP calculated the vibrations at Γ from displacements in vdW-DF-cx, for the relaxed crystal."], "structure": {"cell": {"a": 4.093, "c": 36}, "sites": [["Sn", "6c", 0, 0, 0.1359], ["Sn", "6c", 0, 0, 0.2887], ["As", "3a", 0, 0, 0], ["As", "6c", 0, 0, 0.4294]], "relaxed_in": "vdW-DF-cx", "starting_structure": "a calculated one from the Materials Project"}, "values": {"lowest_optical_vibration_at_Γ_in_cm⁻¹": 54, "highest_vibration_at_Γ_without_the_longitudinal_shift_in_cm⁻¹": 165}, "notes_on_the_results": {"notes": ["Optical vibrations at Γ in cm⁻¹, each with the element that has the largest share of its kinetic energy: 54 (×2, 80% Sn), 57 (×2, 74% Sn), 78 (73% Sn), 83 (64% Sn), 88 (×2, 92% Sn), 114 (74% As), 115 (×2, 74% As), 133 (79% Sn), 139 (×2, 66% As), 153 (×2, 74% As), 155 (56% Sn), 165 (67% As).", "Each element's frequency in cm⁻¹, if one of its atoms moved in every primitive cell, all in step, with the other atoms held, as a root mean square over sites and directions: Sn 93 and As 120. The root mean square of all the frequencies at Γ, with the three acoustic ones as zero, is 106 cm⁻¹."]}, "run_times": {"this_calculation": ["VASP, vdW-DF-cx forces in one displaced cell for Γ phonons, 7 runs (7 atoms, 675 k-points): 3.7 to 7.3 min each on 16 vCPUs, summing to 40 min."]}}